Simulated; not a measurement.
{"formula": "GdScS2I2", "space_group": "Pmm2", "property": "Bader charges", "method": {"name": "r²SCAN+rVV10, with Bader's analysis of the density", "program": "our DFT code", "known_error": "In our tests on over 100 crystals, our DFT code's and VASP's mean charges of an element differed by 0.01 e in the median, and by about 0.3 e at most, in perchlorates, where our DFT code's match a calculation with all the electrons."}, "notes": ["A Bader charge is not an oxidation state: in a salt it's usually smaller, and in an alloy it also counts how the atoms share the space.", "Our own script averages the atoms' charges, and gives any maximum of the density on a bond between two like atoms of a non-metal or metalloid to those atoms.", "The values leave out spin–orbit coupling.", "The remaining notes are on the crystal's structure and ground state.", "The gap in r²SCAN+rVV10 is typically 20 to 30% too narrow, by our tests.", "With spin–orbit coupling a gap in r²SCAN+rVV10 is usually too narrow, so it needn't be nearer the real one than the gap without.", "r²SCAN+rVV10 can choose the wrong magnetic order, or give one to a crystal that really has none."], "values": {"mean_charges_e": {"Gd": 1.9, "Sc": 1.87, "S": -1.27, "I": -0.61}, "mean_basin_volumes_Å3": {"Gd": 16.9, "Sc": 10.8, "S": 31.0, "I": 51.5}}, "structure": {"cell": {"a": 4.057, "b": 5.223, "c": 9.136}, "sites": [["Gd", "1a", 0, 0, 0], ["Sc", "1d", 0.5, 0.5, 0.2399], ["S", "1b", 0, 0.5, 0.0628], ["S", "1c", 0.5, 0, 0.2033], ["I", "1b", 0, 0.5, 0.4666], ["I", "1c", 0.5, 0, 0.7514]], "relaxed_in": "r²SCAN+rVV10", "starting_structure": "a calculated one from the Open Quantum Materials Database"}, "ground_state": {"method": "r²SCAN+rVV10", "program": "our DFT code", "energy_above_hull_meV_per_atom": 36, "magnetic_order": "antiferromagnetic"}, "run_times": {"this_property": ["Our DFT code, r²SCAN+rVV10 single point with Bader charges (12 atoms, 96 k-points, spin-polarised): 27 s on 16 vCPUs (AMD EPYC)."]}}